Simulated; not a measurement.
{"material": "amorphous Si₀.₉Zr₀.₁O₁.₂₂N₀.₅₂ on GaN", "family": "amorphous insulators on GaN and silicon carbide", "design": {"channel": "GaN", "host": "Si", "guest": "Zr", "share": 0.1, "nitrogen": 0.3}, "what": "one cell of amorphous Si₀.₉Zr₀.₁O₁.₂₂N₀.₅₂", "formula": "Zr4N22O51Si38", "method": "Quenched from the melt with the learned potential PET-MAD, which also gave the vibrations, and relaxed with its cell in r²SCAN (our DFT code). The gap with vibrations is from one snapshot, so its difference from the gap at rest is noisy. A gap is at Γ. It passes over one filled level for every 20 anions, and up to as many empty ones that are spread over fewer than ten atoms. The optical permittivity is from r²SCAN in VASP.", "check_against_measurements": {"summary": "Barriers for holes were compared with 18 photoemission values from three groups, mostly of simple oxides on GaN. A change of insulator within one group's values was 0.63 eV off, against 1.03 eV for predicting no change, but among the metal oxides alone it was hardly better than predicting no change. Barriers for electrons failed the same check (1.6 eV off, no better than no change), and oxynitrides, the interface's own dipole and the other properties are unchecked.", "properties": {"barrier for holes": {"bar": "missed, with an error in a change of 0.63 eV, where 0.5 was allowed and predicting no change gives 1.03", "least_change_taken_as_resolved": "0.65 eV"}}, "failed": {"barrier for electrons": "an error in a change of 1.63 eV, against a bar of 0.50 and 1.60 for predicting no change"}}, "known_limit": "Against 12 measured cases on GaN and SiC, ten of this method's conduction edges were within about 0.8 eV, as often high as low. MgO's was about 3 eV too low, and that of an oxide of Al and Ti 1.5 eV too high. So a change in the barrier for electrons between insulators was no better than predicting none.", "caveats": ["By our own rule, a cell is partly crystallised if its cations' strongest Bragg peak is over half a perfect crystal's. Glassy ones have 0.15 to 0.4 of it, and some lie between.", "The hybrid's gaps of these glasses can miss those of real films by about 2 eV either way. Silica's is 9.9 eV against a measured 8.9 (Afanas'ev and Stesmans, 2000), and MgO's barriers on GaN are 2.3 eV for holes and 0.1 for electrons, against a measured 1.2 and 2.8 (Supardan and colleagues, 2019)."], "quench_ps": 13.8, "partly_crystallised": false, "density_g_cm3": 2.655, "optical_permittivity_zz": 2.799, "gap_ev": {"r2scan": 4.134, "hse06": 5.024, "dielectric_dependent_pbe0": 6.73, "dielectric_dependent_pbe0_with_vibrations": 6.313}, "cations": {"Si": {"anions_around": 3.921, "median_bond_angstrom": 1.647}, "Zr": {"anions_around": 6.0, "median_bond_angstrom": 2.22}}, "largest_force_left_ev_angstrom": 0.049, "structure_from_learned_potential": {"lattice_angstrom": [[11.757, 0.0, 0.0], [0.0, 11.757, 0.0], [0.0, 0.0, 11.757]], "sites_fractional": [["N", 0.6818, 0.4467, 0.6876], ["Si", 0.1951, 0.6216, 0.2939], ["Si", 0.7018, 0.3714, 0.7995], ["O", 0.1265, 0.2338, 0.5635], ["O", 0.1958, 0.9054, 0.8103], ["N", 0.5898, 0.0985, 0.607], ["O", 0.3263, 0.4555, 0.0786], ["Si", 0.709, 0.4278, 0.2584], ["O", 0.2514, 0.8662, 0.3711], ["N", 0.318, 0.6118, 0.6339], ["N", 0.7547, 0.0212, 0.7778], ["O", 0.9938, 0.8761, 0.7161], ["O", 0.4487, 0.5621, 0.8244], ["O", 0.0187, 0.8764, 0.345], ["N", 0.3848, 0.9007, 0.9922], ["Si", 0.2662, 0.9528, 0.7038], ["O", 0.5348, 0.6825, 0.6521], ["O", 0.2098, 0.1058, 0.9667], ["O", 0.1579, 0.4732, 0.7192], ["Zr", 0.2008, 0.9428, 0.0148], ["Si", 0.7667, 0.2469, 0.413], ["Si", 0.142, 0.9347, 0.3108], ["Si", 0.4461, 0.4137, 0.1274], ["O", 0.4591, 0.4937, 0.2413], ["Si", 0.8879, 0.5201, 0.8775], ["O", 0.4865, 0.1995, 0.3782], ["Si", 0.4486, 0.0652, 0.6286], ["Si", 0.0176, 0.5879, 0.4529], ["Si", 0.9439, 0.3702, 0.5315], ["O", 0.6775, 0.8531, 0.6592], ["N", 0.5628, 0.9269, 0.3058], ["O", 0.7523, 0.6543, 0.6112], ["O", 0.7246, 0.1233, 0.3635], ["O", 0.989, 0.1015, 0.695], ["N", 0.4132, 0.6593, 0.0346], ["Si", 0.0845, 0.8148, 0.7973], ["O", 0.9041, 0.631, 0.9599], ["O", 0.6446, 0.7622, 0.4615], ["O", 0.3743, 0.0151, 0.5125], ["Si", 0.6478, 0.7352, 0.5957], ["N", 0.7902, 0.8134, 0.8845], ["Si", 0.1071, 0.1675, 0.6827], ["N", 0.161, 0.5677, 0.0051], ["O", 0.1273, 0.311, 0.0184], ["Si", 0.6662, 0.7696, 0.9598], ["N", 0.5839, 0.8559, 0.8699], ["N", 0.542, 0.4497, 0.0209], ["O", 0.5107, 0.7053, 0.2935], ["Si", 0.659, 0.0292, 0.2735], ["Si", 0.776, 0.8395, 0.1731], ["Si", 0.6822, 0.4966, 0.0148], ["Si", 0.5449, 0.8127, 0.3839], ["N", 0.7692, 0.4362, 0.9143], ["O", 0.2729, 0.4402, 0.4863], ["O", 0.6135, 0.3319, 0.2358], ["Si", 0.0661, 0.3814, 0.7636], ["O", 0.996, 0.1202, 0.9297], ["Si", 0.3373, 0.5626, 0.4976], ["Si", 0.7033, 0.8865, 0.7893], ["O", 0.6563, 0.5288, 0.3362], ["O", 0.2601, 0.6717, 0.1834], ["O", 0.2534, 0.8616, 0.6005], ["O", 0.7461, 0.4845, 0.1383], ["N", 0.0046, 0.4344, 0.8848], ["O", 0.1534, 0.0502, 0.3904], ["Si", 0.5435, 0.2076, 0.5077], ["Si", 0.7867, 0.5293, 0.6474], ["O", 0.4259, 0.2802, 0.1652], ["O", 0.7669, 0.9731, 0.2085], ["O", 0.1356, 0.6927, 0.7651], ["O", 0.9737, 0.3511, 0.6661], ["O", 0.801, 0.3487, 0.3231], ["Si", 0.441, 0.8811, 0.8585], ["O", 0.099, 0.6204, 0.5601], ["Si", 0.5253, 0.2274, 0.2436], ["O", 0.3835, 0.7711, 0.7932], ["Si", 0.1073, 0.4439, 0.9848], ["N", 0.1687, 0.9416, 0.1728], ["O", 0.2096, 0.2771, 0.3557], ["Si", 0.6758, 0.1267, 0.7261], ["O", 0.8791, 0.2513, 0.4933], ["O", 0.2776, 0.6448, 0.4039], ["O", 0.4397, 0.8114, 0.4754], ["Zr", 0.9321, 0.0051, 0.8186], ["N", 0.6393, 0.6269, 0.9546], ["Si", 0.1755, 0.6006, 0.6712], ["O", 0.47, 0.5522, 0.4584], ["N", 0.0322, 0.8414, 0.929], ["Si", 0.1751, 0.4043, 0.3914], ["N", 0.0407, 0.4365, 0.4439], ["Si", 0.9104, 0.7714, 0.9623], ["O", 0.883, 0.5573, 0.7461], ["O", 0.8275, 0.7683, 0.2813], ["O", 0.1946, 0.483, 0.2801], ["O", 0.5848, 0.1162, 0.1925], ["O", 0.6541, 0.2866, 0.4901], ["Si", 0.4227, 0.6564, 0.7252], ["Si", 0.5, 0.5777, 0.9524], ["Si", 0.5245, 0.5694, 0.3333], ["Si", 0.1136, 0.197, 0.9339], ["O", 0.855, 0.4767, 0.5371], ["Si", 0.3245, 0.8811, 0.4837], ["N", 0.406, 0.9852, 0.7421], ["N", 0.0584, 0.6525, 0.3229], ["Zr", 0.2438, 0.161, 0.4677], ["O", 0.8809, 0.8182, 0.0872], ["O", 0.4169, 0.2029, 0.5803], ["O", 0.2125, 0.0739, 0.6605], ["Zr", 0.4687, 0.8098, 0.1228], ["Si", 0.2858, 0.5899, 0.07], ["O", 0.9146, 0.6833, 0.4596], ["N", 0.6679, 0.2372, 0.8044], ["Si", 0.9519, 0.7547, 0.3441], ["N", 0.1303, 0.2539, 0.7972], ["N", 0.6489, 0.8065, 0.1007]]}, "structure_after_r2scan": {"lattice_angstrom": [[11.648, -0.382, -0.154], [-0.382, 11.661, -0.029], [-0.154, -0.029, 11.785]], "sites_fractional": [["N", 0.6847, 0.3958, 0.6863], ["Si", 0.1921, 0.6282, 0.2946], ["Si", 0.6957, 0.3456, 0.8124], ["O", 0.1413, 0.2383, 0.566], ["O", 0.2028, 0.9104, 0.8146], ["N", 0.5959, 0.1074, 0.603], ["O", 0.3175, 0.4565, 0.0844], ["Si", 0.7093, 0.432, 0.256], ["O", 0.2449, 0.8637, 0.3755], ["N", 0.3162, 0.6157, 0.6336], ["N", 0.7624, 0.0143, 0.7585], ["O", 0.9953, 0.8639, 0.7242], ["O", 0.4447, 0.5673, 0.8261], ["O", 0.0173, 0.8815, 0.3398], ["N", 0.3988, 0.9079, 0.994], ["Si", 0.2721, 0.9578, 0.7072], ["O", 0.5313, 0.7013, 0.6583], ["O", 0.2124, 0.1156, 0.9697], ["O", 0.1524, 0.4763, 0.7162], ["Zr", 0.2132, 0.9504, 0.0171], ["Si", 0.7694, 0.2505, 0.4005], ["Si", 0.1464, 0.9382, 0.3103], ["Si", 0.4368, 0.4106, 0.1294], ["O", 0.4547, 0.4826, 0.2497], ["Si", 0.8783, 0.5215, 0.8713], ["O", 0.4818, 0.199, 0.3741], ["Si", 0.4529, 0.0743, 0.6281], ["Si", 0.0147, 0.5912, 0.4528], ["Si", 0.9434, 0.3672, 0.5301], ["O", 0.731, 0.8054, 0.6734], ["N", 0.5574, 0.9196, 0.2952], ["O", 0.7023, 0.6004, 0.5773], ["O", 0.7191, 0.1248, 0.3555], ["O", 0.003, 0.0926, 0.6907], ["N", 0.4149, 0.6621, 0.0382], ["Si", 0.0899, 0.8123, 0.8064], ["O", 0.9023, 0.6328, 0.9553], ["O", 0.6459, 0.7821, 0.4721], ["O", 0.3776, 0.0202, 0.5128], ["Si", 0.6512, 0.7203, 0.5942], ["N", 0.7989, 0.8252, 0.8969], ["Si", 0.1209, 0.1699, 0.6833], ["N", 0.1578, 0.5738, 0.0066], ["O", 0.116, 0.3162, 0.0176], ["Si", 0.669, 0.7748, 0.9606], ["N", 0.5915, 0.8554, 0.8622], ["N", 0.5327, 0.452, 0.0244], ["O", 0.5145, 0.6992, 0.3002], ["Si", 0.655, 0.0289, 0.2647], ["Si", 0.7779, 0.8429, 0.1746], ["Si", 0.6771, 0.4996, 0.0151], ["Si", 0.5432, 0.8126, 0.3871], ["N", 0.759, 0.4348, 0.9172], ["O", 0.2717, 0.4378, 0.4813], ["O", 0.6122, 0.3301, 0.2281], ["Si", 0.0613, 0.3802, 0.763], ["O", 0.995, 0.1178, 0.9273], ["Si", 0.3373, 0.5646, 0.4994], ["Si", 0.7154, 0.8773, 0.7866], ["O", 0.6576, 0.5264, 0.3387], ["O", 0.2649, 0.6772, 0.1876], ["O", 0.2538, 0.865, 0.6036], ["O", 0.7447, 0.4953, 0.1388], ["N", 0.9948, 0.4374, 0.8772], ["O", 0.1654, 0.0545, 0.3896], ["Si", 0.5503, 0.2136, 0.5029], ["Si", 0.7695, 0.5029, 0.6396], ["O", 0.4162, 0.2731, 0.162], ["O", 0.7674, 0.9781, 0.2073], ["O", 0.1403, 0.6927, 0.7714], ["O", 0.97, 0.341, 0.6632], ["O", 0.8062, 0.3553, 0.3132], ["Si", 0.4494, 0.8875, 0.8593], ["O", 0.094, 0.6298, 0.5632], ["Si", 0.5189, 0.223, 0.2379], ["O", 0.3802, 0.7756, 0.7974], ["Si", 0.0975, 0.4483, 0.983], ["N", 0.1826, 0.9458, 0.1743], ["O", 0.1923, 0.2795, 0.3479], ["Si", 0.6793, 0.1207, 0.729], ["O", 0.8826, 0.2457, 0.4812], ["O", 0.2766, 0.6458, 0.4074], ["O", 0.4367, 0.8164, 0.4742], ["Zr", 0.9365, 0.9996, 0.8126], ["N", 0.6403, 0.6293, 0.9552], ["Si", 0.1737, 0.6059, 0.6719], ["O", 0.4713, 0.5542, 0.4645], ["N", 0.0453, 0.8407, 0.9392], ["Si", 0.1662, 0.4071, 0.3861], ["N", 0.0376, 0.441, 0.444], ["Si", 0.9166, 0.774, 0.9707], ["O", 0.8567, 0.5607, 0.7414], ["O", 0.8199, 0.7709, 0.2853], ["O", 0.1828, 0.4887, 0.2768], ["O", 0.5747, 0.1118, 0.1868], ["O", 0.6604, 0.2954, 0.4722], ["Si", 0.4206, 0.6636, 0.7297], ["Si", 0.4959, 0.5806, 0.9564], ["Si", 0.5261, 0.5643, 0.3391], ["Si", 0.1144, 0.2004, 0.9344], ["O", 0.8521, 0.4656, 0.5371], ["Si", 0.3235, 0.8844, 0.4865], ["N", 0.4159, 0.9925, 0.7434], ["N", 0.0558, 0.6587, 0.3239], ["Zr", 0.2539, 0.1785, 0.4619], ["O", 0.8861, 0.8149, 0.0968], ["O", 0.4264, 0.2127, 0.5775], ["O", 0.2266, 0.0817, 0.6691], ["Zr", 0.472, 0.8187, 0.1282], ["Si", 0.2852, 0.5924, 0.0752], ["O", 0.9095, 0.6797, 0.457], ["N", 0.662, 0.2088, 0.8332], ["Si", 0.9481, 0.7557, 0.3438], ["N", 0.1322, 0.2599, 0.7997], ["N", 0.6484, 0.812, 0.0985]]}, "run_times": ["r²SCAN and HSE06 on the channel's crystal in our DFT code (4 atoms): 11 s on 16 vCPUs (Intel Xeon).", "melt, quench and vibrations of the glass with PET-MAD, 6 runs (115 atoms): 2,120 to 2,953 s each on 4 vCPUs (AMD EPYC).", "r²SCAN relaxation of the glass in our DFT code, 5 runs (115 atoms): 186 to 619 s each on 16 vCPUs (Intel Xeon).", "levels of the glass in our DFT code, once with HSE06 and twice with dielectric-dependent PBE0, 5 runs (115 atoms): 243 to 343 s each on 16 vCPUs (Intel Xeon).", "r²SCAN relaxation of the glass in our DFT code, with no result: 742 s on 16 vCPUs (Intel Xeon).", "melt and quench of the insulator on the channel with PET-MAD, 10 runs (302 atoms): 1,487 to 3,063 s each on 16 vCPUs (AMD EPYC).", "r²SCAN relaxation of the stack in our DFT code, 10 runs (392 atoms): 412 to 1,457 s each on 16 vCPUs (Intel Xeon)."]}